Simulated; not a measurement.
{"formula": "Sc4Zr3TaN8", "space_group": "R-3m", "property": "relaxed structure and formation energy", "method": {"name": "r²SCAN", "program": "dft", "known_error": "On compounds other than oxides and halides in our tests, it missed measured formation enthalpies by 0.06 eV per atom and volumes by 1.6% on average. Its competing phases and elements may have used any of our builds. Put on one zero, their energies agreed within 0.13 meV per atom in nine of ten, but about one magnetic run in fifty ended in another state."}, "notes": ["A learned potential took the relaxation's first steps, and DFT finished it. No distortion of lower symmetry was looked for, except any that an order of spins or orbitals brings, so the crystal may be unstable against one.", "The values with spin–orbit coupling rest on a further run, with no atom moved. All the others leave it out.", "The hull is built from a list of measured and predicted phases of these elements, in the same method. Most of those were relaxed by a learned potential and then loosely by DFT, which in a few left the potential's cell as it was.", "In our tests the cohesive energies of 22 transition metals missed by 0.4 eV per atom on average, and a compound carries its elements' errors in proportion.", "The states at the Fermi level are averaged over about 0.1 eV.", "A label such as Sc1 counts that element's sites, in the structure's order.", "The formation energy is relative to hcp Sc (ferromagnetic in r²SCAN, unlike the real metal; the moments lower that metal by about 40 meV per Sc atom), ω-Zr (lower in r²SCAN than its usual form), bcc Ta and N₂ molecules.", "Our list of phases has no other structure of this formula, so none was compared."], "structure": {"cell": {"a": 6.369, "c": 15.674}, "sites": [["Sc", "3a", 0, 0, 0], ["Sc", "9e", 0.5, 0, 0], ["Zr", "9d", 0.5, 0, 0.5], ["Ta", "3b", 0, 0, 0.5], ["N", "6c", 0, 0, 0.2505], ["N", "18h", 0.1631, 0.8369, 0.5825]], "relaxed_in": "r²SCAN", "before_relaxation": {"source": "a calculated one from the Alexandria database", "space_group": "R-3m", "cell": {"a": 6.401, "c": 15.771}, "sites": [["Sc", "3a", 0, 0, 0], ["Sc", "9e", 0.5, 0, 0], ["Zr", "9d", 0.5, 0, 0.5], ["Ta", "3b", 0, 0, 0.5], ["N", "6c", 0, 0, 0.2509], ["N", "18h", 0.1627, 0.8373, 0.5829]]}}, "values": {"formation_energy_eV_per_atom": -1.997, "energy_above_hull_meV_per_atom": 49, "cohesive_energy_eV_per_atom": 6.96, "band_gap_eV": 0.0, "states_at_fermi_level_per_eV_per_atom": 0.26, "unenhanced_sommerfeld_coefficient_mJ_per_K2_per_mol_of_atoms": 0.62, "density_g_per_cm3": 6.75, "volume_Å3_per_atom": 11.47, "magnetic_order": "none", "formation_energy_with_spin_orbit_eV_per_atom": -1.996, "band_gap_with_spin_orbit_eV": 0.0, "states_at_fermi_level_with_spin_orbit_per_eV_per_atom": 0.26, "dimensions_of_bonding": 3, "is_polar": false, "nearest_neighbours_Å": {"Ta–N": 2.22, "Sc–N": 2.25, "Zr–N": 2.26}, "neighbours": {"Sc1": "6 N at 2.29 Å, 6 Sc at 3.18 Å and 6 Zr at 3.19 Å [ScN₆ octahedron]", "Sc2": "6 N at 2.25 Å, 6 Sc at 3.18 Å, 4 Zr at 3.19 Å and 2 Ta at 3.19 Å [ScN₆ octahedron]", "Zr": "6 N at 2.26 Å, 4 Zr at 3.18 Å, 2 Ta at 3.18 Å and 6 Sc at 3.19 Å [ZrN₆ octahedron]", "Ta": "6 N at 2.22 Å, 6 Zr at 3.18 Å and 6 Sc at 3.19 Å [TaN₆ octahedron]", "N1": "3 Sc at 2.25 Å and 3 Zr at 2.26 Å", "N2": "1 Ta at 2.22 Å, 3 Sc (2 at 2.25 and 1 at 2.29 Å) and 2 Zr at 2.26 Å"}, "lowest_mixture_of_other_formulas": [{"formula": "ScZrN2", "space_group": "P4/mmm", "share_of_atoms": 0.75, "formation_energy_eV_per_atom": -2.106, "structure_is_from": "OQMD"}, {"formula": "ScTaN2", "space_group": "P6_3/mmc", "share_of_atoms": 0.25, "formation_energy_eV_per_atom": -1.867, "structure_is_from": "the Materials Project"}], "energy_above_that_mixture_meV_per_atom": 49}, "notes_on_the_results": {"notes": ["Through its 6 N, Sc1 shares edges with 6 Sc and 6 Zr, and corners with 6 Ta. Through its 6 N, Sc2 shares edges with 6 Sc, 4 Zr and 2 Ta, and corners with 6 Zr. Through its 6 N, Zr shares edges with 6 Sc, 4 Zr and 2 Ta, and corners with 6 Sc. Through its 6 N, Ta shares edges with 6 Sc and 6 Zr, and corners with 6 Sc.", "No lower state came from starting with parallel spins."]}, "run_times": {"relaxation_and_ground_state": ["The learned potential PET-MAD, first guess at the structure, which DFT may not use (16 atoms): 11 s on 4 vCPUs (Intel Xeon).", "r²SCAN single point, 4 runs (16 atoms): from 9 s (6×6×6 k-mesh, light settings) to 18 s (6×6×6 k-mesh, spin-polarised, light settings) on 4 vCPUs (AMD EPYC), summing to 59 s.", "r²SCAN single point (16 atoms, 11×11×11 k-mesh): 19 s on 16 vCPUs (AMD EPYC).", "r²SCAN relaxation (16 atoms, 6×6×6 k-mesh, 5 steps): 11 s on 16 vCPUs (AMD EPYC).", "r²SCAN single point with band energies (16 atoms, 6×6×6 k-mesh, bands at 162 k-points): 12 s on 16 vCPUs (AMD EPYC).", "r²SCAN single point with density of states (16 atoms, 5×5×5 k-mesh, 10×10×10 k-mesh for the density of states): 11 s on 16 vCPUs (AMD EPYC).", "r²SCAN+SOC single point with density of states (16 atoms, 5×5×5 k-mesh, 10×10×10 k-mesh for the density of states): 30 s on 16 vCPUs (AMD EPYC).", "Together these used 27 vCPU-minutes."]}}